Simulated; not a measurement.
{"guest": "Ag", "face": "Al₃Sc(111)", "about": "Ag in place of Sc, from the face inwards. That bears on whether it gathers at the face of a growing film of Al3Sc, or is buried in it. The face was cut from the crystal with a = 4.09 Å, with Al and Sc outermost.", "method": "Plane-wave PAW DFT in VASP 6.6.1, with its usual datasets at 450 eV. rev-vdW-DF2 made the structures, from the proposals of the learned potential PET-MAD. RPBE, BEEF-vdW and r²SCAN+rVV10 are single points on those, with all lengths scaled to each one's own lattice. The face is an ideal one, in a small cell with no other defect, and energies are electronic unless they say otherwise. The slab is Al54Sc18, 12.0 Å thick with its lowest 24 atoms held, in a cell of 0.87 nm² by 25.3 Å. Its k-mesh is 2×2 shifted for structures and 4×4 shifted for energies, which are extrapolated from a Gaussian smearing of 0.2 eV, and have a dipole correction. The slab's runs have no spin, and each state was tested for a magnet from one start in rev-vdW-DF2. Against rev-vdW-DF2's, lengths are +1.1% in RPBE, +0.1% in BEEF-vdW, -0.3% in r²SCAN+rVV10. The guest is counted from solid Ag, and the atom that it replaces from solid Sc, which needn't be in equilibrium with this compound.", "search": "One Sc atom was replaced in each of 3 of its planes. At each site, PET-MAD relaxed 32 starts up to 1.5 Å off the site, and DFT the lowest one or two that stayed within 2.4 Å of it and left the other atoms on theirs. Any structure in which whole planes of the film had slid was set aside, even if lower, since these values are for the unfaulted film. The guest may be lower between the atoms, on top of the face, or where a neighbour has filled the site, none of which is sought here, and nor is any barrier.", "known_errors": ["Our check against measurements, mostly quoted ones, had only lone atoms in pure metals, with no halogen and only two on a lattice site. It added the interstitials' zero-point energies. For the deepest H's energy against the enthalpy of solution in the bulk, in 14 cases (H), rev-vdW-DF2 was off by a mean 0.11 eV (24% of their mean size), and by 21% in the changes between them, which met our mark. The first figure is 42% in RPBE, 52% in BEEF-vdW and 23% in r²SCAN+rVV10. For the face's state against the deepest, beside the enthalpy of segregation, in 15 cases (C, S, Si and H), rev-vdW-DF2 was off by a mean 0.29 eV (23% of their mean size), and by 56% in the changes between them, which missed our mark. The first figure is 25% in RPBE, 25% in BEEF-vdW and 30% in r²SCAN+rVV10. Those on a lattice site were off by 0.70 eV (50%) and 0.75 eV (79%), against measurements that we had marked beforehand as weak.", "In random samples, the differences between a case's states and tops moved by a mean 0.01 eV (1% of their mean size) and at most 0.10 eV, in 174 cases, with two more k-points each way in rev-vdW-DF2. Lone atoms' formation energies then moved by a mean 0.01 eV (1% of their mean size) and at most 0.14 eV, in 171 cases. The Bader charges' grid wasn't tested.", "Our DFT code, a second code with its own datasets, differed on the energies between states and tops by a mean 0.02 eV (1% of their mean size) and at most 0.14 eV, in 122 cases, and in r²SCAN+rVV10 by a mean 0.02 eV (1% of their mean size) and at most 0.15 eV, in 122 cases. It didn't repeat the formation energies.", "On lattice sites, a larger slab moved those differences in rev-vdW-DF2 by a mean 0.11 eV (13% of their mean size) and at most 0.53 eV, in 18 cases, and the formation energies by a mean 0.09 eV (5% of their mean size) and at most 0.59 eV, in 20 cases.", "Between the atoms, a larger slab moved those differences in rev-vdW-DF2 by a mean 0.08 eV (4% of their mean size) and at most 0.37 eV, in 9 cases, and the formation energies by a mean 0.05 eV (4% of their mean size) and at most 0.20 eV, in 9 cases.", "With three times the starts, on the same potential, 1 of 119 states and 1 of 15 tops were new or over 0.05 eV lower."], "sites": [{"site_under_the_outermost_atoms_Å": 0.2, "the_guest_lies": "in the site", "formation_energy_eV": {"rev-vdW-DF2": 1.75, "RPBE": 1.61, "BEEF-vdW": 1.71, "r²SCAN+rVV10": 1.96, "range": "0.35 eV, 20% of their mean size", "signs": "agree"}, "energy_over_that_at_4.9_Å_eV": {"rev-vdW-DF2": -0.96, "RPBE": -0.93, "BEEF-vdW": -1.04, "r²SCAN+rVV10": -1.01, "range": "0.11 eV, 11% of their mean size", "signs": "agree"}, "in_rev-vdW-DF2": {"move_off_the_site_Å": 0.42, "height_over_the_clean_face's_outermost_atoms_Å": 0.18, "nearest_neighbours_Å": {"Al": [2.87, 2.87, 2.89, 2.9, 2.93, 2.93, 3.08, 3.08, 3.12]}, "bader_charge_e": -0.65, "largest_move_of_a_film_atom_Å": 0.09, "it_and_its_neighbours_Å": "Ag 0.00 0.00 0.18; Al 2.49 1.41 -0.06; Al -0.02 2.86 -0.05; Al 2.49 -1.47 -0.04; Al -2.52 1.42 -0.04; Al -0.05 -2.92 -0.09; Al -2.50 -1.50 -0.09; Al -0.85 1.38 -2.44; Al 1.62 -0.05 -2.44; Al -0.85 -1.47 -2.45"}}, {"site_under_the_outermost_atoms_Å": 2.6, "the_guest_lies": "in the site", "formation_energy_eV": {"rev-vdW-DF2": 2.09, "RPBE": 1.96, "BEEF-vdW": 2.12, "r²SCAN+rVV10": 2.35, "range": "0.39 eV, 18% of their mean size", "signs": "agree"}, "energy_over_that_at_4.9_Å_eV": {"rev-vdW-DF2": -0.62, "RPBE": -0.58, "BEEF-vdW": -0.62, "r²SCAN+rVV10": -0.62, "range": "0.04 eV, 7% of their mean size", "signs": "agree"}, "in_rev-vdW-DF2": {"move_off_the_site_Å": 0.29, "height_over_the_clean_face's_outermost_atoms_Å": -2.3, "nearest_neighbours_Å": {"Al": [2.84, 2.84, 2.86, 2.87, 2.88, 2.88, 2.89, 2.9, 2.9, 3.06, 3.07, 3.09]}, "bader_charge_e": -0.81, "largest_move_of_a_film_atom_Å": 0.08, "it_and_its_neighbours_Å": "Ag 0.00 0.00 -2.30; Al 0.00 2.83 -2.53; Al 2.46 1.41 -2.53; Al -2.50 1.37 -2.52; Al 2.44 -1.48 -2.52; Al 0.81 -1.48 0.04; Al -1.69 -0.03 0.04; Al 0.83 1.43 0.07; Al -2.50 -1.45 -2.53; Al 0.00 -2.89 -2.53; Al -0.84 1.39 -4.90; Al 1.62 -0.03 -4.90; Al -0.84 -1.45 -4.89"}}, {"site_under_the_outermost_atoms_Å": 4.9, "the_guest_lies": "in the site", "formation_energy_eV": {"rev-vdW-DF2": 2.7, "RPBE": 2.54, "BEEF-vdW": 2.74, "r²SCAN+rVV10": 2.97, "range": "0.43 eV, 16% of their mean size", "signs": "agree"}, "in_rev-vdW-DF2": {"move_off_the_site_Å": 0.21, "height_over_the_clean_face's_outermost_atoms_Å": -4.71, "nearest_neighbours_Å": {"Al": [2.77, 2.77, 2.78, 2.87, 2.87, 2.87, 2.88, 2.89, 2.89, 3.03, 3.03, 3.04]}, "bader_charge_e": -0.86, "largest_move_of_a_film_atom_Å": 0.05, "it_and_its_neighbours_Å": "Ag 0.00 0.00 -4.71; Al 0.82 1.43 -2.49; Al 0.82 -1.46 -2.51; Al -1.68 -0.02 -2.51; Al 2.48 -1.44 -4.93; Al 2.49 1.42 -4.94; Al -2.49 1.43 -4.93; Al -0.01 2.87 -4.94; Al -0.01 -2.88 -4.93; Al -2.49 -1.44 -4.93; Al 1.64 -0.01 -7.27; Al -0.83 1.41 -7.26; Al -0.83 -1.43 -7.26"}}], "run_times": ["rev-vdW-DF2 single points on a crystal at several volumes in VASP, 3 runs (1 to 4 atoms): 347 to 442 s each on 16 vCPUs (AMD EPYC).", "RPBE single points on a crystal at several volumes in VASP, 3 runs (1 to 4 atoms): 27 to 56 s each on 16 vCPUs (AMD EPYC).", "BEEF-vdW single points on a crystal at several volumes in VASP, 3 runs (1 to 4 atoms): 408 to 589 s each on 16 vCPUs (AMD EPYC).", "r²SCAN+rVV10 single points on a crystal at several volumes in VASP, 3 runs (1 to 4 atoms): 118 to 231 s each on 16 vCPUs (AMD EPYC).", "a search with the learned potential PET-MAD, 4 runs (72 atoms): 63 to 73 s each on 16 vCPUs (AMD EPYC).", "rev-vdW-DF2 relaxation of a slab in VASP, with the learned potential PET-MAD choosing the steps, 5 runs (72 atoms): 397 to 747 s each on 16 vCPUs (AMD EPYC).", "rev-vdW-DF2 single point on a slab in VASP, with Bader's charges by critic2, 4 runs (72 atoms): 517 to 911 s each on 16 vCPUs (AMD EPYC).", "RPBE, BEEF-vdW and r²SCAN+rVV10 single points on a slab in VASP, 4 runs (72 atoms): 2,664 to 3,981 s each on 16 vCPUs (AMD EPYC, Intel Xeon).", "rev-vdW-DF2 test for spin in VASP, 4 runs (72 atoms): 769 to 3,566 s each on 16 vCPUs (AMD EPYC, Intel Xeon)."]}